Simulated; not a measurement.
{"formula": "Na6MgS4", "space_group": "P6_3mc", "property": "point defect", "of": {"defect": "Li on Mg's site"}, "method": {"name": "HSE06 supercell at one k-point, with the atoms held where r²SCAN left them after a search in PBEsol, and corrected for its size", "program": "VASP 6.6.1, with our DFT code for the band gap and the permittivities, and pydefect 0.10.1 for the correction", "known_error": "Only two deep acceptors' levels were checked, which were 0.06 and 0.13 eV deeper than measured; it binds localised holes less deeply than our study in r²SCAN, by up to 2 eV in the widest gaps."}, "notes": ["This Li has no valence electron left to give once the defect's charge is −1, so at +1 the further holes are on the host's atoms. Only the nearest neighbours are listed, so longer bonds may be left out.", "The remaining notes are on the crystal's structure and ground state.", "The gap in r²SCAN is typically 20 to 30% too narrow, by our tests."], "caution": "Some of these results are doubtful; see the notes after them.", "values": {"host_band_gap_eV": 3.56, "stable_charges": [1, -1], "transition_levels": [{"charges": "+1/-1", "above_valence_band_eV": 0.93, "below_conduction_band_eV": 2.63}]}, "structure": {"cell": {"a": 9.001, "c": 6.933}, "sites": [["Na", "6c", 0.146, 0.854, 0], ["Na", "6c", 0.467, 0.533, 0.3301], ["Mg", "2b", "1/3", "2/3", 0.713], ["S", "2b", "1/3", "2/3", 0.0632], ["S", "6c", 0.1856, 0.8144, 0.6041]], "relaxed_in": "r²SCAN", "starting_structure": "a guess, made by putting other elements into another crystal's structure, and relaxing or resizing it with learned potentials"}, "ground_state": {"method": "r²SCAN", "program": "our DFT code", "energy_above_hull_meV_per_atom": 0, "magnetic_order": "none"}, "notes_on_the_results": {"notes": ["Charges from +3 to −1 were calculated, in a supercell of 66 atoms whose images lie 11.4 Å apart. There, at one mean-value k-point, away from Γ, VASP relaxed 15 defect structures with PBEsol, and then, with r²SCAN, the best at each charge that the defect held. A relaxation stops, often at its first step in the second functional, once it is predicted to gain under 4 meV more in the first or 8 meV in the second, and that gain is counted. One that runs out of steps may have up to 50 meV left. The size correction (after Kumagai and Oba) uses a static permittivity of 7.9.", "VASP then ran HSE06 on four of the defect's structures and on the perfect cell, with the atoms held. Those are the states that were stable in r²SCAN or might become so, and the hybrid hasn't tested any other charge. The valence-band top is the perfect cell's highest level, moved by r²SCAN's step from its k-point to the true top, and the gap of 3.6 eV is HSE06's by our DFT code.", "As the Fermi level rises through the gap, the defect's charge goes from +1 to −1. (+1/−1) lies 0.93 eV above the valence-band top and 2.63 eV below the conduction-band bottom. It takes more than one electron at once (negative U), and there the charge 0 lies 0.28 eV higher.", "Counting from the valence-band top, the study from r²SCAN's energies, in the same gap, has (+1/0) unsettled at 0.43 eV; (0/−1) at 1.23 eV. That study's energy at a charge of 0 isn't plain r²SCAN's, whose self-interaction tends to spread a carrier. The trapped hole's energy is taken from its orbital, as calculated in the same structure without that carrier.", "At a charge of −1, it has 4 S at 2.43 to 2.47 Å, where Mg had 4 S at 2.42 Å. At a charge of +1, it has 4 S at 2.31 to 2.42 Å, where Mg had 4 S at 2.42 Å, and lies 0.3 Å off the site, and one S atom has moved 1.1 Å off its site, and two S have formed a bond of 2.14 Å.", "With self-interaction taken out, the study in r²SCAN traps a hole 1.23 eV from the valence-band top, at a charge of 0. Methods can differ by half an eV or more on such a carrier, even on one structure.", "HSE06 often makes so wide a gap too narrow, by a few tenths of an eV or, in the widest, by over 2 eV, so levels may lie further from one edge or both than is given, and one just inside the true gap may be missed."]}, "run_times": {"this_property": ["Our DFT code, r²SCAN single point (22 atoms, 36 k-points): 21 s on 4 vCPUs (Intel Xeon).", "Our DFT code, HSE06 single point (22 atoms, 12 k-points): 41 s on 16 vCPUs (Intel Xeon).", "Our DFT code, r²SCAN single point with band energies (22 atoms, 80 k-points, bands at 4 k-points): 26 s on 4 vCPUs (Intel Xeon).", "Our DFT code, r²SCAN DFPT Γ-point phonons, permittivity and Born charges with their ground state (22 atoms, 36 k-points, further k-points of its own for the field's response): 86 s on 16 vCPUs (Intel Xeon).", "pydefect, finite-size charge corrections, 23 runs: 2 to 6 s each on 4 vCPUs, summing to 61 s.", "Its runs, timed or not, include those on the perfect crystal, and the semilocal search for the defect's structures."]}}